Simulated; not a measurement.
{"formula": "Li2Mn5(PO4)4", "space_group": "P-1", "property": "electric field gradients and quadrupole couplings", "method": {"name": "r²SCAN+U (U = 1.7 eV on Mn)", "program": "dft", "known_error": "In our tests on 74 crystals, none a known magnet or with a U, 83 quadrupole couplings lay typically 10% from the measured ones, but small ones can be far off, and in four salts with nearly degenerate d orbitals Fe's Mössbauer splittings were mostly 1.6 to 3 times too large."}, "notes": ["The gradients are for atoms at rest. Vzz is the tensor's principal value of largest size. A coupling is the size of eQVzz/h, for the isotope's tabulated quadrupole moment Q (Stone, IAEA, INDC(NDS)-0833, 2021). A site's number counts its element's sites in the structure's order.", "The gradients are those of the magnetic state, whose order, uneven filling of the orbitals or slight distortion can give a site a gradient or an asymmetry that the structure's symmetry forbids. Where it makes a site's atoms differ, the largest is given. An NQR line leaves out the hyperfine field of that order, which would split it.", "The remaining notes are on the crystal's structure and ground state.", "In our tests on oxides of divalent Mn or Ni, the gap in r²SCAN with a U was mostly too narrow, by up to 1.8 eV.", "r²SCAN+U can choose the wrong magnetic order, or give one to a crystal that really has none."], "caution": "Some of these results are doubtful; see the notes after them.", "values": {"sites": {"Li": {"Vzz_1e21_V_per_m2": 0.166, "asymmetry": 0.32, "isotope": "7Li", "quadrupole_coupling_size_MHz": 0.161, "highest_NQR_line_MHz": 0.082}, "Mn1": {"Vzz_1e21_V_per_m2": 3.07, "asymmetry": 0.76, "Vzz_axis": "at 76° to its shortest bond (to O)", "isotope": "55Mn", "quadrupole_coupling_size_MHz": 24.5, "highest_NQR_line_MHz": 6.75}, "Mn2": {"Vzz_1e21_V_per_m2": 2.51, "asymmetry": 0.69, "Vzz_axis": "at 85° to its shortest bond (to O)", "isotope": "55Mn", "quadrupole_coupling_size_MHz": 20.1, "highest_NQR_line_MHz": 5.58}, "Mn3": {"Vzz_1e21_V_per_m2": 3.89, "asymmetry": 0.6, "Vzz_axis": "at 88° to its shortest bond (to O)", "isotope": "55Mn", "quadrupole_coupling_size_MHz": 31.1, "highest_NQR_line_MHz": 8.78}, "P1": {"Vzz_1e21_V_per_m2": -1.67, "asymmetry": 0.99}, "P2": {"Vzz_1e21_V_per_m2": 2.03, "asymmetry": 0.92}, "O1": {"Vzz_1e21_V_per_m2": 7.93, "asymmetry": 0.06, "isotope": "17O", "quadrupole_coupling_size_MHz": 4.91, "highest_NQR_line_MHz": 1.47}, "O2": {"Vzz_1e21_V_per_m2": 8.79, "asymmetry": 0.5, "isotope": "17O", "quadrupole_coupling_size_MHz": 5.44, "highest_NQR_line_MHz": 1.56}, "O3": {"Vzz_1e21_V_per_m2": 9.43, "asymmetry": 0.49, "isotope": "17O", "quadrupole_coupling_size_MHz": 5.84, "highest_NQR_line_MHz": 1.68}, "O4": {"Vzz_1e21_V_per_m2": 9.66, "asymmetry": 0.04, "isotope": "17O", "quadrupole_coupling_size_MHz": 5.98, "highest_NQR_line_MHz": 1.79}, "O5": {"Vzz_1e21_V_per_m2": 9.01, "asymmetry": 0.52, "isotope": "17O", "quadrupole_coupling_size_MHz": 5.58, "highest_NQR_line_MHz": 1.6}, "O6": {"Vzz_1e21_V_per_m2": 9.22, "asymmetry": 0.38, "isotope": "17O", "quadrupole_coupling_size_MHz": 5.71, "highest_NQR_line_MHz": 1.67}, "O7": {"Vzz_1e21_V_per_m2": 8.8, "asymmetry": 0.15, "isotope": "17O", "quadrupole_coupling_size_MHz": 5.44, "highest_NQR_line_MHz": 1.63}, "O8": {"Vzz_1e21_V_per_m2": 9.44, "asymmetry": 0.46, "isotope": "17O", "quadrupole_coupling_size_MHz": 5.85, "highest_NQR_line_MHz": 1.69}}}, "structure": {"cell": {"a": 5.238, "b": 8.221, "c": 8.674, "alpha": 65.86, "beta": 87.15, "gamma": 74.95}, "sites": [["Li", "2i", 0.4374, 0.095, 0.7622], ["Mn", "1a", 0, 0, 0], ["Mn", "2i", 0.1054, 0.7636, 0.7891], ["Mn", "2i", 0.3646, 0.384, 0.345], ["P", "2i", 0.0992, 0.7831, 0.4112], ["P", "2i", 0.373, 0.3014, 0.9907], ["O", "2i", 0.1355, 0.9524, 0.2498], ["O", "2i", 0.1965, 0.1976, 0.5574], ["O", "2i", 0.2266, 0.3271, 0.1438], ["O", "2i", 0.2358, 0.6094, 0.3891], ["O", "2i", 0.2455, 0.7912, 0.5585], ["O", "2i", 0.2415, 0.1972, 0.9211], ["O", "2i", 0.3436, 0.8241, 0.9347], ["O", "2i", 0.3794, 0.4897, 0.8546]], "relaxed_in": "r²SCAN+U (U = 1.7 eV on Mn)", "starting_structure": "a calculated one from the Alexandria database"}, "ground_state": {"method": "r²SCAN+U", "program": "dft", "energy_above_hull_meV_per_atom": 34, "magnetic_order": "ferrimagnetic", "kind_of_order_is_decided_in_this_method": false}, "notes_on_the_results": {"notes": ["By Löwdin's projections, Mn1's d orbitals hold 5.21 electrons, and dxy + dx²−y² − (dxz + dyz)/2 − dz² is +0.02, with z along the axis of Vzz; Mn2's d orbitals hold 5.22 electrons, and dxy + dx²−y² − (dxz + dyz)/2 − dz² is +0.01, with z along the axis of Vzz; Mn3's d orbitals hold 5.20 electrons, and dxy + dx²−y² − (dxz + dyz)/2 − dz² is +0.03, with z along the axis of Vzz. These counts move charge from anions to cations, so they compare only between sites with like neighbours, and to about 0.03 electron. A positive imbalance makes Vzz more positive, but uneven p orbitals, which aren't counted, often outweigh it.", "Where the asymmetry is near 1, Vzz's sign and axis say little.", "The remaining notes are on the crystal's structure and ground state.", "The magnetic order is undecided, since the lowest states are too close to rank with confidence.", "The gap depends on the order: in r²SCAN+U and on the same k-points, another state, with opposed spins and no net moment, has a gap that is 0.07 eV wider."]}, "run_times": {"this_property": ["r²SCAN+U single point with electric field gradients (27 atoms, 140 k-points, spin-polarised): 86 s on 16 vCPUs (Intel Xeon).", "r²SCAN+U single point (27 atoms, 140 k-points, spin-polarised): 95 s on 16 vCPUs (Intel Xeon).", "Together these used 48 vCPU-minutes."]}}